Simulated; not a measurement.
{"formula": "BaCuIn", "space_group": "Pnma", "property": "relaxed structure and formation energy", "method": {"name": "r²SCAN", "program": "dft", "known_error": "On alloys and other crystals with few anions or none in our tests, it missed measured formation enthalpies by 0.05 eV per atom and volumes by 1.5% on average. Its competing phases and elements may have used any of our builds. Put on one zero, their energies agreed within 0.13 meV per atom in nine of ten, but about one magnetic run in fifty ended in another state."}, "notes": ["A learned potential took the relaxation's first steps, and DFT finished it. No distortion of lower symmetry was looked for, except any that an order of spins or orbitals brings, so the crystal may be unstable against one.", "The hull is built from a list of measured and predicted phases of these elements, in the same method. Most of those were relaxed by a learned potential and then loosely by DFT, which in a few left the potential's cell as it was.", "In our tests the cohesive energies of 22 transition metals missed by 0.4 eV per atom on average, and a compound carries its elements' errors in proportion.", "The states at the Fermi level are averaged over about 0.1 eV.", "The formation energy is relative to bcc Ba, fcc Cu and tetragonal In.", "Our list of phases has no other structure of this formula, so none was compared."], "structure": {"cell": {"a": 7.82, "b": 4.923, "c": 8.376}, "sites": [["Ba", "4c", 0.0476, 0.25, 0.1629], ["Cu", "4c", 0.3003, 0.25, 0.8674], ["In", "4c", 0.1349, 0.25, 0.5638]], "relaxed_in": "r²SCAN", "before_relaxation": {"source": "a calculated one from the Alexandria database", "space_group": "Pnma", "cell": {"a": 7.907, "b": 4.973, "c": 8.49}, "sites": [["Ba", "4c", 0.0428, 0.25, 0.1689], ["Cu", "4c", 0.3014, 0.25, 0.8743], ["In", "4c", 0.1412, 0.25, 0.5656]]}}, "values": {"formation_energy_eV_per_atom": -0.277, "energy_above_hull_meV_per_atom": 110, "cohesive_energy_eV_per_atom": 3.05, "band_gap_eV": 0.0, "states_at_fermi_level_per_eV_per_atom": 0.19, "unenhanced_sommerfeld_coefficient_mJ_per_K2_per_mol_of_atoms": 0.46, "density_g_per_cm3": 6.5, "volume_Å3_per_atom": 26.87, "magnetic_order": "none", "dimensions_of_bonding": 3, "is_polar": false, "nearest_neighbours_Å": {"Cu–In": 2.68, "Ba–Cu": 3.17}, "neighbours": {"Ba": "5 Cu (1 at 3.17, 2 at 3.23 and 2 at 3.68 Å), 6 In at 3.43 to 3.74 Å and 2 Ba at 3.75 Å", "Cu": "4 In (1 at 2.68, 1 at 2.85 and 2 at 3.00 Å) and 5 Ba (1 at 3.17, 2 at 3.23 and 2 at 3.68 Å)", "In": "4 Cu (1 at 2.68, 1 at 2.85 and 2 at 3.00 Å), 2 In at 3.41 Å and 6 Ba at 3.43 to 3.74 Å [distorted cuboctahedron]"}, "lowest_mixture_of_other_formulas": [{"formula": "BaIn", "space_group": "Cmcm", "share_of_atoms": 0.667, "formation_energy_eV_per_atom": -0.579, "structure_is_from": "the Materials Project"}, {"formula": "Cu", "share_of_atoms": 0.333}], "energy_above_that_mixture_meV_per_atom": 110}, "notes_on_the_results": {"notes": ["No lower state came from starting with parallel spins.", "It has no gap, as the valence and conduction bands overlap, by at least 0.60 eV."]}, "run_times": {"relaxation_and_ground_state": ["The learned potential PET-MAD, first guess at the structure, which DFT may not use (12 atoms): 15 s on 4 vCPUs (AMD EPYC).", "r²SCAN single point, 4 runs (12 atoms): from 17 s (90 k-points, light settings) to 31 s (90 k-points, spin-polarised, light settings) on 4 vCPUs (Intel Xeon), summing to 1.7 min.", "r²SCAN single point (12 atoms, 280 k-points): 22 s on 16 vCPUs (Intel Xeon).", "r²SCAN relaxation (12 atoms, 128 k-points, 6 steps): 26 s on 16 vCPUs (Intel Xeon).", "r²SCAN single point with band energies, 2 runs (12 atoms, 144 k-points): 16 s (bands at 145 k-points) and 37 s (bands at 429 k-points) on 16 vCPUs (Intel Xeon).", "r²SCAN single point with band energies, 2 runs (12 atoms, 144 k-points): 28 s (bands at 10 k-points) and 33 s (bands at 16 k-points) on 4 vCPUs (Intel Xeon).", "Together these used 39 vCPU-minutes."]}}